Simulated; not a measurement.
{"formula": "Nb9MoO25", "space_group": "C2", "property": "a calculation that gave no result", "of": {"calculation": "the phonons' Boltzmann equation", "settings": {"functional": "r2SCAN+U", "temperature": 300, "grain": 100}}, "method": {"name": "the phonons' Boltzmann equation, for the crystal as relaxed in r²SCAN+U (U = 2.7 eV on Mo)", "program": "dft"}, "notes": ["The remaining notes are on the crystal's structure and ground state.", "r²SCAN+U can choose the wrong magnetic order, or give one to a crystal that really has none."], "caution": "The crystal's structure or ground state is in some doubt; see the notes after the results.", "structure": {"cell": {"a": 22.481, "b": 3.821, "c": 15.897, "beta": 135}, "sites": [["Nb", "2a", 0, 0, 0], ["Nb", "4c", 0.0971, 0.9725, 0.3181], ["Nb", "4c", 0.124, 0.9639, 0.807], ["Nb", "4c", 0.183, 0.476, 0.559], ["Nb", "4c", 0.2209, 0.9678, 0.1238], ["Mo", "2b", 0, 0.2199, 0.5], ["O", "2a", 0, 0.479, 0], ["O", "4c", 0.0154, 0.9693, 0.7365], ["O", "4c", 0.0498, 0.9753, 0.1672], ["O", "4c", 0.0568, 0.4707, 0.4827], ["O", "4c", 0.074, 0.9693, 0.6308], ["O", "4c", 0.1112, 0.472, 0.3634], ["O", "4c", 0.1173, 0.9722, 0.0675], ["O", "4c", 0.1484, 0.4675, 0.8072], ["O", "4c", 0.1588, 0.9724, 0.5104], ["O", "4c", 0.1768, 0.9683, 0.9636], ["O", "4c", 0.2132, 0.9711, 0.39], ["O", "4c", 0.2211, 0.4701, 0.7057], ["O", "4c", 0.2478, 0.9681, 0.859]], "relaxed_in": "r²SCAN+U (U = 2.7 eV on Mo)", "starting_structure": "a guess, made by putting other elements into another crystal's structure, and relaxing or resizing it with learned potentials"}, "ground_state": {"method": "r²SCAN+U", "program": "dft", "energy_above_hull_meV_per_atom": 15, "magnetic_order": "ferromagnetic", "kind_of_order_is_decided_in_this_method": false}, "notes_on_the_results": {"notes": ["The conductivity isn't settled, since in 2 of the first 2 pairs of displaced supercells the electrons settled with other magnetic moments than the crystal's at rest. The supercells have other k-points and another smearing than the ground state, which can change a metal's moments too.", "The remaining notes are on the crystal's structure and ground state.", "The ground state's Fermi level lies about 0.2 eV above a gap of about 2.7 eV, with 1 electron between them for every 35 atoms. A functional without exact exchange, or a high symmetry, can spread out a carrier that the real crystal traps.", "The crystal comes out as a metal with its U, which suits insulators: a U favours moments, and an order of charges or orbitals that would open a gap can be missed."]}, "run_times": {"this_calculation": ["Drawing of randomly displaced supercells: 6 s on 4 vCPUs (Intel Xeon).", "r²SCAN+U single point, 4 runs (spin-polarised): from 3.9 min (105 atoms, 3×3×3 k-mesh) to 7.3 min (175 atoms, 18 k-points) on 16 vCPUs, summing to 22 min.", "Together these used 5.8 vCPU-hours."]}}